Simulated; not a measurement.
{"subject": "A step of wet etching: the Si–O bond of Si(OSiH₃)₂(OCH₃)–OSiH₃, attacked in water by HF, with 3 further water molecules", "context": "The cluster is a free molecule that stands for one site of SiO₂, with no lattice to hold it. The etchant is met in dilute HF. Clusters and etchants are crossed systematically, so this needn't be a workable etch, and one step's rate isn't a film's etch rate.", "cluster_smiles": "CO[Si:1](O[SiH3])(O[SiH3])[O:2][SiH3]", "etchant_smiles": "[FH:3]", "numbered_atoms": "1 is the centre, 2 leaves it, and 3 or an atom like it attacks. Protons on N, O, S and halogens are free to move, so the names are of the starting forms.", "total_charge": 0, "method": {"search": "A learned potential (OrbMol-v2), with a correction for the solvent that we fitted to DFT, searched at random for the complexes, intermediates and saddles, with protons passing directly or by way of the other molecules. It kept only paths on which the named etchant breaks the named bond, though a water may bind the centre too, and which leave the cluster's other bonds whole. So an attack by another of the molecules, on another bond or on a capping group may be faster. Most of that search ran on a quicker network that we taught to copy the potential, which then refined the lowest. All structures are closed shells, so no path by way of radicals, or of the solid's own electrons and holes, was searched.", "structures_and_vibrations": "B3LYP-D4 in PySCF, in a C-PCM continuum of water with SMD's radii (but at least 2 Å for metals), then converged the lowest candidates, followed each saddle downhill to both its ends by relaxations in short steps, and gave the vibrations, by differences of its forces. Its basis is def2-SVP on H to F, and def2-TZVP on heavier atoms without the main groups' f functions, with diffuse functions on N, chalcogens and halogens. Every structure, vibration and energy here is from DFT or beyond. ", "energies": "Final energies are single points by PySCF, in the def2-TZVPD basis with density fitting, in SMD's continuum of water at 25 °C, with SMD18's radii for Br and I and at least 2 Å for each metal. Elements past Kr have def2's scalar-relativistic core potentials, and there is no other relativity, no spin–orbit coupling and no counterpoise correction. The second continuum is C-PCM, with 1.2 times the van der Waals radii (1.32 Å for H, and at least 2.4 Å for metals) and no surface tensions. The values in a vacuum are on the same structures. There most ions with two or more negative charges don't bind their last electrons, which only the basis holds in. CCSD(T) is a composite estimate of its basis limit in a vacuum, with ωB97M-V's solvation energy added: Hartree–Fock in quadruple zeta, MP2's correlation extrapolated from triple and quadruple zeta (both by PySCF), and Psi4's DLPNO-CCSD(T) less its local MP2 in triple zeta, with its normal cut-offs, but for a tight one on pairs and looser ones on triples. The bases are jun-cc-pV(n+d)Z for H, B to F and Al to Cl, cc-pwCVnZ for the d block, and aug-cc-pwCVnZ less its highest diffuse shell for the heavier p block, with core potentials from Cu on. The d block's outer cores and the heavier p block's d shells are correlated, and other cores are frozen. On 14 small reactions of ours, the local approximation was 0.014 eV (0.6% of their mean size) from canonical CCSD(T) on average, and at most 0.04 eV (3%), and bound every complex a little too weakly.", "charges_and_bond_orders": "Charges, Wiberg's bond orders (both in intrinsic atomic orbitals) and frontier levels are ωB97M-V's in SMD. Atoms are numbered by their lines in that point's own structure, and angles are in degrees.", "free_energies": "A free energy adds to each method's energy the zero-point and thermal terms of a rigid rotor and harmonic oscillator, with Grimme's free-rotor entropy for soft modes, at 1 mol/L. Each state is the lowest arrangement that was found for it, with no symmetry number or entropy of conformers, so values are for one bond. Changes of conformer and of hydrogen bonds, the moves of protons away from an intermediate's centre or within the reactants' and products' complexes, and a metal's uptake of water are all taken to be fast.", "barriers_and_rates": "The barrier is the largest rise in free energy along the path, from the separate reactants, their complex, or any intermediate that is reached before that rise's top. B3LYP-D4, with estimated thermal terms, judges which minima off the path are so reached. But where such a minimum seemed deep enough to raise the barrier, and its way in lay within about 30 kJ/mol of that top, ωB97M-V at 25 °C settles it for all methods. Every method's barrier is along the path that is lowest by ωB97M-V, which needn't be its own lowest. Rates are Eyring's, with no tunnelling or recrossing. The continuum is that of pure water at 25 °C at every temperature, which is a rough stand-in for a hot or concentrated bath, and its own entropy is counted in the energy. Bringing molecules together costs a gas's entropy here, so a barrier from the separate reactants probably grows too fast with temperature, by roughly 15 kJ/mol in 100 K, and these rates give no reliable activation energy."}, "known_errors": "These calculations missed their check against measurements, in every method. On 31 measured rates of molecules in water, ωB97M-V's barriers are 13 kJ/mol (17%) off on average, which is over a hundredfold in rate. It orders 49 of 53 clearly different pairs of molecules' rates rightly, but its differences are about as far off as the measured ones are large. Against 19 etch rates of Si, Ge and their compounds, each taken as one site's barrier, it's 27 kJ/mol (30%) off, and orders only 16 of 21 clear pairs rightly, so it doesn't predict selectivities. Its 22 activation energies are 30 kJ/mol (51%) too low on average. No molecule tested an oxidation, fluoride's attack on Si, or any bond of Si or Ge but Si–O, and nothing tested HfO₂, ZrO₂, a low-k film or any III–V compound but AlN. For Si–O bonds, ωB97M-V's barriers are 13 kJ/mol (19%) too high on average for four methylsiloxanes with H₃O⁺ and OH⁻, but 30 (30%) too low against six etch rates of silica. In our own tests, three new searches in place of the one, with an earlier and less thorough way of following them up, moved 102 barriers by 4 kJ/mol (6%) on average, 13 of them by over 10, and by at most 26. Converging and vibrating the structures again in a triple-zeta basis on every atom moved 21 smaller cases' barriers by 1.2 kJ/mol (1.4%) on average, and by at most 4. The forces leave out the grid's response. Adding it, on a finer grid, moved 34 structures' free energies by 0.3 kJ/mol on average (0.4% of a typical barrier), and by at most 3.", "separate_reactants": {"about": "The zero of every level is the cluster alone at 1 mol/L, and the etchant together with its waters at 1 mol/L, each in the continuum.", "cluster": {"centre": "Si3", "centre's_charge": 1.95, "centre's_neighbours": [{"atoms": "Si3–O8", "group": "O(Si), which leaves", "length_ang": 1.622, "bond_order": 0.72, "charge": -1.02, "hydrogen_bonds_accepted": 0}, {"atoms": "Si3–O2", "group": "O(C)", "length_ang": 1.626, "bond_order": 0.74, "charge": -0.76, "hydrogen_bonds_accepted": 0, "angle_from_the_leaving_atom": 110}, {"atoms": "Si3–O4", "group": "O(Si)", "length_ang": 1.621, "bond_order": 0.73, "charge": -1.01, "hydrogen_bonds_accepted": 0, "angle_from_the_leaving_atom": 109}, {"atoms": "Si3–O6", "group": "O(Si)", "length_ang": 1.615, "bond_order": 0.74, "charge": -1.01, "hydrogen_bonds_accepted": 0, "angle_from_the_leaving_atom": 111}], "highest_filled_eV": -10.822, "lowest_empty_eV": 0.774}, "etchant_with_its_waters": {"molecules": "HF + 3 H₂O", "highest_filled_eV": -11.694}}, "mechanism": "associative: the centre takes a new group, and the bond breaks afterwards", "lowest_path_found": [{"point": "the reactants' complex", "molecules": "Si₄CH₁₂O₄ + HF + 3 H₂O", "free_energy_at_25_C_kJ_per_mol": {"ωB97M-V": 30.1, "PBE0-D3(BJ)": 29.0, "r²SCAN-D4": 26.8, "LC-ωPBE-D3(BJ)": 32.0, "ωB97M-V in C-PCM": 32.9}, "energy_without_thermal_terms_by_ωB97M-V_kJ_per_mol": -30.9, "centre": "Si3", "centre's_charge": 1.94, "centre's_neighbours": [{"atoms": "Si3–O8", "group": "O(Si), which leaves", "length_ang": 1.607, "bond_order": 0.76, "charge": -1.0, "hydrogen_bonds_accepted": 0}, {"atoms": "Si3–O2", "group": "O(C)", "length_ang": 1.63, "bond_order": 0.72, "charge": -0.73, "hydrogen_bonds_accepted": 1, "angle_from_the_leaving_atom": 106}, {"atoms": "Si3–O4", "group": "O(Si)", "length_ang": 1.615, "bond_order": 0.74, "charge": -1.01, "hydrogen_bonds_accepted": 0, "angle_from_the_leaving_atom": 112}, {"atoms": "Si3–O6", "group": "O(Si)", "length_ang": 1.637, "bond_order": 0.7, "charge": -1.0, "hydrogen_bonds_accepted": 1, "angle_from_the_leaving_atom": 111}]}, {"point": "saddle 1", "what": "Between the two ends of its descents, Si3–F10 forms and H26 moves from F10 to O13.", "unstable_mode_per_cm": "193i", "that_mode_mostly_changes": ["Si3–F10", "F10–H26", "O13–H26"], "free_energy_at_25_C_kJ_per_mol": {"ωB97M-V": 65.6, "PBE0-D3(BJ)": 70.7, "r²SCAN-D4": 58.8, "LC-ωPBE-D3(BJ)": 69.9, "ωB97M-V in C-PCM": 72.2}, "energy_without_thermal_terms_by_ωB97M-V_kJ_per_mol": 0.5, "centre": "Si3", "centre's_charge": 1.89, "centre's_neighbours": [{"atoms": "Si3–O8", "group": "O(Si), which leaves", "length_ang": 1.639, "bond_order": 0.72, "charge": -1.0, "hydrogen_bonds_accepted": 0}, {"atoms": "Si3–O2", "group": "O(C)", "length_ang": 1.657, "bond_order": 0.69, "charge": -0.73, "hydrogen_bonds_accepted": 1, "angle_from_the_leaving_atom": 119}, {"atoms": "Si3–O4", "group": "O(Si)", "length_ang": 1.64, "bond_order": 0.71, "charge": -1.01, "hydrogen_bonds_accepted": 0, "angle_from_the_leaving_atom": 118}, {"atoms": "Si3–O6", "group": "O(Si)", "length_ang": 1.681, "bond_order": 0.63, "charge": -1.03, "hydrogen_bonds_accepted": 0, "angle_from_the_leaving_atom": 98}, {"atoms": "Si3–F10", "group": "F", "length_ang": 2.134, "bond_order": 0.23, "charge": -0.59, "hydrogen_bonds_accepted": 1, "angle_from_the_leaving_atom": 82}], "other_changing_bonds": [{"atoms": "F10–H26", "length_ang": 1.26, "bond_order": 0.3}, {"atoms": "O13–H26", "length_ang": 1.108, "bond_order": 0.52}]}, {"point": "intermediate 1", "what": "an adduct", "molecules": "Si₄CH₁₂O₄F⁻ + H₃O⁺ + 2 H₂O", "free_energy_at_25_C_kJ_per_mol": {"ωB97M-V": 51.8, "PBE0-D3(BJ)": 54.8, "r²SCAN-D4": 43.3, "LC-ωPBE-D3(BJ)": 54.0, "ωB97M-V in C-PCM": 63.6}, "energy_without_thermal_terms_by_ωB97M-V_kJ_per_mol": -21.1, "centre": "Si3", "centre's_charge": 1.89, "centre's_neighbours": [{"atoms": "Si3–O8", "group": "O(Si), which leaves", "length_ang": 1.789, "bond_order": 0.49, "charge": -0.96, "hydrogen_bonds_accepted": 1}, {"atoms": "Si3–O2", "group": "O(C)", "length_ang": 1.678, "bond_order": 0.67, "charge": -0.73, "hydrogen_bonds_accepted": 1, "angle_from_the_leaving_atom": 93}, {"atoms": "Si3–O4", "group": "O(Si)", "length_ang": 1.667, "bond_order": 0.67, "charge": -1.0, "hydrogen_bonds_accepted": 0, "angle_from_the_leaving_atom": 89}, {"atoms": "Si3–O6", "group": "O(Si)", "length_ang": 1.667, "bond_order": 0.68, "charge": -1.01, "hydrogen_bonds_accepted": 0, "angle_from_the_leaving_atom": 89}, {"atoms": "Si3–F10", "group": "F", "length_ang": 1.735, "bond_order": 0.47, "charge": -0.63, "hydrogen_bonds_accepted": 0, "angle_from_the_leaving_atom": 179}]}, {"point": "saddle 2", "what": "Between the two ends of its descents, H26 moves from O11 to O8.", "unstable_mode_per_cm": "343i", "that_mode_mostly_changes": ["O8–H26", "O11–H26"], "free_energy_at_25_C_kJ_per_mol": {"ωB97M-V": 46.5, "PBE0-D3(BJ)": 49.5, "r²SCAN-D4": 37.3, "LC-ωPBE-D3(BJ)": 49.2, "ωB97M-V in C-PCM": 50.7}, "energy_without_thermal_terms_by_ωB97M-V_kJ_per_mol": -18.2, "note": "By ωB97M-V, with the thermal terms, it lies under a neighbouring minimum, and so is no barrier from that side.", "centre": "Si3", "centre's_charge": 1.89, "centre's_neighbours": [{"atoms": "Si3–O8", "group": "O(Si), which leaves", "length_ang": 1.814, "bond_order": 0.46, "charge": -0.93, "hydrogen_bonds_accepted": 1}, {"atoms": "Si3–O2", "group": "O(C)", "length_ang": 1.671, "bond_order": 0.68, "charge": -0.72, "hydrogen_bonds_accepted": 1, "angle_from_the_leaving_atom": 88}, {"atoms": "Si3–O4", "group": "O(Si)", "length_ang": 1.662, "bond_order": 0.68, "charge": -1.02, "hydrogen_bonds_accepted": 0, "angle_from_the_leaving_atom": 89}, {"atoms": "Si3–O6", "group": "O(Si)", "length_ang": 1.665, "bond_order": 0.67, "charge": -1.0, "hydrogen_bonds_accepted": 0, "angle_from_the_leaving_atom": 88}, {"atoms": "Si3–F10", "group": "F", "length_ang": 1.724, "bond_order": 0.49, "charge": -0.62, "hydrogen_bonds_accepted": 0, "angle_from_the_leaving_atom": 178}], "other_changing_bonds": [{"atoms": "O8–H26", "length_ang": 1.263, "bond_order": 0.35}, {"atoms": "O11–H26", "length_ang": 1.155, "bond_order": 0.47}]}, {"point": "intermediate 2", "what": "an adduct", "molecules": "Si₄CH₁₃O₄F + 3 H₂O", "free_energy_at_25_C_kJ_per_mol": {"ωB97M-V": 44.7, "PBE0-D3(BJ)": 51.5, "r²SCAN-D4": 44.4, "LC-ωPBE-D3(BJ)": 49.2, "ωB97M-V in C-PCM": 47.6}, "energy_without_thermal_terms_by_ωB97M-V_kJ_per_mol": -25.8, "centre": "Si3", "centre's_charge": 1.92, "centre's_neighbours": [{"atoms": "Si3–O8", "group": "OH(Si), which leaves", "length_ang": 1.966, "bond_order": 0.34, "charge": -0.84, "hydrogen_bonds_accepted": 0}, {"atoms": "Si3–O2", "group": "O(C)", "length_ang": 1.658, "bond_order": 0.69, "charge": -0.73, "hydrogen_bonds_accepted": 1, "angle_from_the_leaving_atom": 84}, {"atoms": "Si3–O4", "group": "O(Si)", "length_ang": 1.641, "bond_order": 0.71, "charge": -1.01, "hydrogen_bonds_accepted": 0, "angle_from_the_leaving_atom": 89}, {"atoms": "Si3–O6", "group": "O(Si)", "length_ang": 1.651, "bond_order": 0.68, "charge": -1.01, "hydrogen_bonds_accepted": 0, "angle_from_the_leaving_atom": 83}, {"atoms": "Si3–F10", "group": "F", "length_ang": 1.68, "bond_order": 0.53, "charge": -0.62, "hydrogen_bonds_accepted": 0, "angle_from_the_leaving_atom": 177}]}, {"point": "saddle 3", "what": "Between the two ends of its descents, Si3–O8 breaks.", "unstable_mode_per_cm": "106i", "that_mode_mostly_changes": ["Si3–O8"], "free_energy_at_25_C_kJ_per_mol": {"ωB97M-V": 43.9, "PBE0-D3(BJ)": 52.3, "r²SCAN-D4": 46.1, "LC-ωPBE-D3(BJ)": 50.7, "ωB97M-V in C-PCM": 45.6}, "energy_without_thermal_terms_by_ωB97M-V_kJ_per_mol": -23.7, "note": "By ωB97M-V, with the thermal terms, it lies under a neighbouring minimum, and so is no barrier from that side.", "centre": "Si3", "centre's_charge": 1.94, "centre's_neighbours": [{"atoms": "Si3–O8", "group": "OH(Si), which leaves", "length_ang": 2.239, "bond_order": 0.21, "charge": -0.86, "hydrogen_bonds_accepted": 0}, {"atoms": "Si3–O2", "group": "O(C)", "length_ang": 1.642, "bond_order": 0.7, "charge": -0.73, "hydrogen_bonds_accepted": 1, "angle_from_the_leaving_atom": 81}, {"atoms": "Si3–O4", "group": "O(Si)", "length_ang": 1.623, "bond_order": 0.74, "charge": -1.01, "hydrogen_bonds_accepted": 0, "angle_from_the_leaving_atom": 84}, {"atoms": "Si3–O6", "group": "O(Si)", "length_ang": 1.629, "bond_order": 0.71, "charge": -1.0, "hydrogen_bonds_accepted": 0, "angle_from_the_leaving_atom": 80}, {"atoms": "Si3–F10", "group": "F", "length_ang": 1.651, "bond_order": 0.57, "charge": -0.6, "hydrogen_bonds_accepted": 0, "angle_from_the_leaving_atom": 178}]}, {"point": "the products' complex", "molecules": "Si₃CH₉O₃F + SiH₄O + 3 H₂O", "free_energy_at_25_C_kJ_per_mol": {"ωB97M-V": 27.4, "PBE0-D3(BJ)": 29.9, "r²SCAN-D4": 26.5, "LC-ωPBE-D3(BJ)": 31.4, "ωB97M-V in C-PCM": 35.2}, "energy_without_thermal_terms_by_ωB97M-V_kJ_per_mol": -38.4, "centre": "Si3", "centre's_charge": 2.0, "centre's_neighbours": [{"atoms": "Si3–O8", "group": "OH(Si), which leaves", "length_ang": 3.75, "bond_order": 0, "charge": -0.91, "hydrogen_bonds_accepted": 1}, {"atoms": "Si3–O2", "group": "O(C)", "length_ang": 1.622, "bond_order": 0.73, "charge": -0.75, "hydrogen_bonds_accepted": 1}, {"atoms": "Si3–O4", "group": "O(Si)", "length_ang": 1.598, "bond_order": 0.77, "charge": -1.01, "hydrogen_bonds_accepted": 0}, {"atoms": "Si3–O6", "group": "O(Si)", "length_ang": 1.604, "bond_order": 0.76, "charge": -1.01, "hydrogen_bonds_accepted": 0}, {"atoms": "Si3–F10", "group": "F", "length_ang": 1.61, "bond_order": 0.63, "charge": -0.58, "hydrogen_bonds_accepted": 0}]}], "barrier": {"at_25_C_kJ_per_mol": {"ωB97M-V": 65.6, "PBE0-D3(BJ)": 70.7, "r²SCAN-D4": 58.8, "LC-ωPBE-D3(BJ)": 69.9, "ωB97M-V in C-PCM": 72.2}, "range_over_the_methods_kJ_per_mol": 13.4, "that_range_as_percent_of_ωB97M-V's_barrier": 20, "by_ωB97M-V_it_runs": "from the separate reactants to saddle 1", "its_parts_by_ωB97M-V_kJ_per_mol": {"energy_in_a_vacuum": 6.3, "the_continuum": -5.9, "zero_point_energy": 6.8, "thermal_enthalpy": -3.4, "minus_T_times_entropy": 61.6}, "the_same_rise_by_the_structures'_B3LYP-D4_kJ_per_mol": 73.0}, "rates": [{"celsius": 25, "barrier_by_ωB97M-V_kJ_per_mol": 65.6, "log10_of_the_rate_per_second_with_1_mol_per_L_of_etchant": {"ωB97M-V": 1.3, "PBE0-D3(BJ)": 0.4, "r²SCAN-D4": 2.5, "LC-ωPBE-D3(BJ)": 0.5, "ωB97M-V in C-PCM": 0.1}, "log10_of_the_dilute_rate_constant_from_the_separate_reactants_by_ωB97M-V_L_per_mol_s": 1.3}, {"celsius": 80, "barrier_by_ωB97M-V_kJ_per_mol": 76.8, "log10_of_the_rate_per_second_with_1_mol_per_L_of_etchant": {"ωB97M-V": 1.5, "PBE0-D3(BJ)": 0.8, "r²SCAN-D4": 2.5, "LC-ωPBE-D3(BJ)": 0.9, "ωB97M-V in C-PCM": 0.5}}], "net_reaction": {"about": "That bond's reaction with the neutral reagent, between separate molecules in the continuum with no explicit water, each at 1 mol/L but for water, which is pure. Against eight measured equilibria, ωB97M-V's net reactions are 28 kJ/mol (109%) too favourable for the four in which HF replaces a borate's OH, and 6 (47%) off on average for the rest. Against the NBS tables (Wagman et al., J. Phys. Chem. Ref. Data 11, Suppl. 2, 1982), ωB97M-V in SMD hydrates a lone HF 14 kJ/mol (43%) too weakly, and a water 4 kJ/mol (16%) too strongly, which by itself makes the side with HF too high.", "smiles": "CO[Si](O[SiH3])(O[SiH3])O[SiH3] + F >> CO[Si](F)(O[SiH3])O[SiH3] + O[SiH3]", "free_energy_at_25_C_kJ_per_mol": {"ωB97M-V": -27.8, "PBE0-D3(BJ)": -25.6, "r²SCAN-D4": -30.8, "LC-ωPBE-D3(BJ)": -23.4, "CCSD(T)": -27.2, "ωB97M-V in C-PCM": -25.3}, "energy_without_thermal_terms_by_ωB97M-V_kJ_per_mol": -19.4}, "other_saddles_or_held_points": {"about": "These are the structures' own B3LYP-D4 energies, with no thermal terms, above the reactants' complex. None is on the paths above.", "list": [{"between": ["intermediate 1", "an adduct"], "is_a_saddle": true, "energy_kJ_per_mol": 30.6, "changing_bonds_ang": ["O–H 1.17", "O–H 1.25"]}, {"between": ["intermediate 1", "an adduct"], "is_a_saddle": true, "energy_kJ_per_mol": 33.3, "changing_bonds_ang": ["O–H 1.15", "O–H 1.27"]}]}, "starts_in_the_search": 9221, "series": ["Si(OSiH₃)₂R–OSiH₃, in which what changes is the group R on the centre", "Si(OSiH₃)₂(OCH₃)–OSiH₃ with each etchant"], "structures_ang": {"the separate cluster": ["C -2.039 -2.086 0.802", "O -0.681 -1.730 1.078", "Si 0.052 -0.384 0.533", "O -0.787 0.929 0.980", "Si -1.708 2.225 0.551", "O 1.518 -0.348 1.210", "Si 3.153 -0.297 0.998", "O 0.167 -0.427 -1.084", "Si 0.552 0.275 -2.524", "H -2.269 -3.006 1.355", "H -2.183 -2.268 -0.276", "H -2.727 -1.289 1.127", "H -3.085 2.027 1.058", "H -1.120 3.444 1.151", "H -1.728 2.349 -0.927", "H 3.459 -0.182 -0.449", "H 3.746 -1.539 1.543", "H 3.686 0.878 1.723", "H 1.116 1.626 -2.289", "H 1.551 -0.574 -3.213", "H -0.674 0.378 -3.347"], "the reactants' complex": ["C 0.488 -2.466 0.711", "O 0.734 -1.324 -0.125", "Si 0.836 0.212 0.408", "O 2.038 0.388 1.472", "Si 3.561 0.902 1.848", "O -0.553 0.615 1.175", "Si -0.987 1.231 2.663", "O 1.046 1.124 -0.899", "Si 0.818 2.563 -1.677", "F -1.721 0.731 -2.795", "O -2.606 -2.526 -1.085", "O -0.425 -1.793 -2.628", "O -2.678 0.141 -0.656", "H 0.461 -3.353 0.065", "H 1.294 -2.579 1.452", "H -0.477 -2.363 1.228", "H 4.466 -0.270 1.894", "H 3.511 1.554 3.176", "H 4.027 1.864 0.822", "H -0.609 0.270 3.723", "H -0.299 2.524 2.881", "H -2.452 1.419 2.629", "H 1.894 3.494 -1.259", "H 0.905 2.325 -3.132", "H -0.497 3.133 -1.309", "H -2.129 0.516 -1.880", "H -1.859 -2.409 -1.722", "H -3.347 -2.854 -1.617", "H 0.091 -1.616 -1.813", "H -0.779 -0.916 -2.872", "H -2.011 0.315 0.040", "H -2.741 -0.851 -0.719"], "saddle 1": ["C -1.597 2.068 1.291", "O -0.748 0.924 1.157", "Si 0.300 0.683 -0.103", "O 0.155 -0.759 -0.871", "Si -0.651 -1.264 -2.216", "O -0.414 1.673 -1.258", "Si 0.065 2.902 -2.226", "O 1.773 1.401 -0.059", "Si 3.235 1.167 0.668", "F 1.214 -0.564 1.368", "O -1.170 -3.513 0.811", "O -2.335 -1.259 1.687", "O 1.279 -2.908 1.046", "H -1.016 3.000 1.219", "H -2.380 2.073 0.519", "H -2.066 2.017 2.283", "H -2.109 -1.040 -2.069", "H -0.386 -2.714 -2.362", "H -0.165 -0.557 -3.426", "H -1.083 3.275 -3.087", "H 1.203 2.499 -3.092", "H 0.473 4.089 -1.432", "H 3.817 -0.152 0.331", "H 4.123 2.223 0.118", "H 3.162 1.342 2.136", "H 1.264 -1.808 1.169", "H 0.291 -3.211 0.939", "H -1.645 -2.697 1.133", "H -1.734 -0.494 1.514", "H -1.445 -4.230 1.403", "H 1.737 -3.114 0.213", "H -3.146 -1.052 1.198"], "intermediate 1": ["C 0.266 1.902 1.559", "O -0.221 0.569 1.426", "Si -0.803 -0.182 0.043", "O -2.320 0.191 -0.536", "Si -3.850 -0.354 -0.273", "O 0.158 -1.326 -0.697", "Si 0.344 -2.949 -0.515", "O -0.120 1.064 -1.045", "Si -0.955 2.104 -2.023", "F -1.477 -1.406 1.071", "O 3.376 -0.575 0.459", "O 1.750 -0.918 2.568", "O 2.354 0.957 -1.235", "H 0.408 2.098 2.632", "H -0.454 2.632 1.161", "H 1.228 2.034 1.043", "H -4.744 0.442 -1.149", "H -3.983 -1.787 -0.629", "H -4.263 -0.158 1.138", "H 1.388 -3.371 -1.481", "H 0.796 -3.311 0.851", "H -0.910 -3.680 -0.824", "H -1.693 1.404 -3.100", "H 0.078 2.967 -2.653", "H -1.884 2.970 -1.260", "H 2.783 -0.748 1.245", "H 3.559 -1.443 0.067", "H 2.761 0.303 -0.510", "H 1.475 -1.845 2.642", "H 0.952 -0.440 2.233", "H 1.290 1.009 -1.144", "H 2.711 1.846 -1.061"], "saddle 2": ["C -0.709 -1.563 -2.001", "O -0.070 -0.756 -1.013", "Si -0.717 0.561 -0.214", "O -1.593 0.288 1.172", "Si -3.186 0.035 1.497", "O -0.357 2.105 -0.725", "Si -1.016 3.192 -1.770", "O 0.793 0.623 0.788", "Si 1.996 1.770 0.676", "F -2.152 0.552 -1.170", "O 0.938 -1.063 2.516", "O 2.425 -2.852 1.445", "O 2.527 -1.484 -0.858", "H -1.643 -2.000 -1.615", "H -0.017 -2.376 -2.261", "H -0.935 -0.981 -2.907", "H -3.703 -1.162 0.790", "H -4.009 1.214 1.133", "H -3.295 -0.191 2.959", "H -1.092 2.642 -3.145", "H -2.371 3.607 -1.331", "H -0.125 4.377 -1.772", "H 1.556 3.091 1.178", "H 3.082 1.271 1.555", "H 2.512 1.890 -0.705", "H 0.860 -0.256 1.693", "H 1.492 -1.840 2.136", "H 0.044 -1.399 2.698", "H 1.986 -3.706 1.304", "H 2.509 -2.441 0.539", "H 2.680 -1.984 -1.674", "H 1.590 -1.164 -0.919"], "intermediate 2": ["C 1.595 1.172 2.221", "O 0.796 0.667 1.146", "Si 1.279 -0.456 0.027", "O 1.236 -2.044 0.440", "Si 0.315 -3.392 0.232", "O 1.411 -0.049 -1.568", "Si 2.611 0.338 -2.633", "O -0.634 -0.555 -0.412", "Si -1.283 -0.273 -1.945", "F 2.923 -0.299 0.333", "O -2.229 -0.648 1.547", "O -3.228 1.833 1.373", "O -0.845 2.757 0.441", "H 2.005 0.350 2.826", "H 0.942 1.789 2.853", "H 2.422 1.789 1.843", "H 1.140 -4.552 0.642", "H -0.903 -3.337 1.075", "H -0.080 -3.545 -1.189", "H 3.588 -0.771 -2.745", "H 1.960 0.561 -3.944", "H 3.308 1.575 -2.207", "H -1.035 1.114 -2.385", "H -0.758 -1.255 -2.912", "H -2.740 -0.479 -1.763", "H -2.684 0.240 1.554", "H -2.928 -1.306 1.415", "H -3.413 2.281 2.213", "H -2.395 2.249 1.031", "H -0.258 1.984 0.620", "H -1.293 -0.610 0.389", "H -0.826 2.873 -0.521"], "saddle 3": ["C 1.453 1.004 2.294", "O 0.793 0.559 1.100", "Si 1.425 -0.500 0.016", "O 1.346 -2.085 0.354", "Si 0.351 -3.397 0.222", "O 1.421 -0.051 -1.550", "Si 2.432 0.578 -2.695", "O -0.748 -0.739 -0.467", "Si -1.377 -0.456 -1.986", "F 3.030 -0.284 0.338", "O -2.403 -0.633 1.535", "O -3.093 1.976 1.371", "O -0.713 2.708 0.256", "H 1.787 0.148 2.898", "H 0.725 1.589 2.871", "H 2.319 1.638 2.050", "H 1.158 -4.568 0.638", "H -0.818 -3.270 1.120", "H -0.096 -3.585 -1.177", "H 3.555 -0.353 -2.952", "H 1.631 0.755 -3.927", "H 2.961 1.886 -2.242", "H -1.184 0.953 -2.400", "H -0.746 -1.369 -2.960", "H -2.832 -0.737 -1.908", "H -1.937 -0.800 2.368", "H -2.686 0.319 1.574", "H -3.190 2.461 2.204", "H -2.256 2.319 0.965", "H -0.173 1.915 0.476", "H -1.377 -0.703 0.327", "H -0.758 2.722 -0.712"], "the products' complex": ["C 2.485 -1.079 1.152", "O 1.621 -1.048 0.004", "Si 0.223 -1.847 -0.194", "O -0.353 -1.533 -1.651", "Si -0.332 -1.062 -3.233", "O -0.827 -1.518 0.973", "Si -2.311 -1.619 1.695", "O -0.936 1.715 -0.376", "Si -2.510 1.531 -0.831", "F 0.534 -3.424 -0.111", "O 1.675 1.480 -1.260", "O 0.016 1.587 2.096", "O 2.398 2.578 1.181", "H 2.938 -2.076 1.260", "H 3.273 -0.332 0.994", "H 1.924 -0.828 2.065", "H 1.064 -1.040 -3.724", "H -1.134 -2.035 -4.007", "H -0.931 0.286 -3.337", "H -3.263 -2.297 0.786", "H -2.771 -0.245 1.990", "H -2.166 -2.388 2.951", "H -2.883 0.099 -0.955", "H -2.661 2.185 -2.151", "H -3.420 2.168 0.156", "H 1.800 0.564 -0.938", "H 2.244 2.238 0.264", "H 0.716 1.633 -1.106", "H 0.153 0.662 2.350", "H -0.662 1.622 0.583", "H 3.177 2.096 1.497", "H 0.920 1.928 1.878"]}, "run_times": ["search by a learned potential (OrbMol-v2) plus a model of solvation (32 atoms): 891 s on 32 vCPUs (AMD EPYC).", "convergence of saddles, with the descents to their ends, by B3LYP-D4 in C-PCM water, in PySCF, 6 runs (32 atoms): 603 to 1,605 s each on 16 vCPUs (AMD EPYC, Intel Xeon).", "relaxation of the lowest candidates by B3LYP-D4 in C-PCM water, in PySCF, 5 runs (32 atoms): 57 to 1,165 s each on 16 vCPUs (AMD EPYC, Intel Xeon).", "vibrations by B3LYP-D4 in C-PCM water, in PySCF, 7 runs (32 atoms): 723 to 1,332 s each on 32 vCPUs (AMD EPYC, Intel Xeon).", "def2-TZVPD single points in PySCF, in four functionals in SMD water, and in ωB97M-V also in C-PCM and a vacuum, 9 runs (32 atoms): 602 to 1,114 s each on 8 vCPUs (AMD EPYC, Intel Xeon).", "search by a learned potential (OrbMol-v2) plus a model of solvation, 3 runs (11 to 21 atoms): 173 to 274 s each on 16 vCPUs (AMD EPYC, Intel Xeon).", "relaxation of the lowest candidates by B3LYP-D4 in C-PCM water, in PySCF, 2 runs (17 to 21 atoms): 207 to 227 s each on 8 vCPUs (AMD EPYC).", "vibrations by B3LYP-D4 in C-PCM water, in PySCF, 2 runs (17 to 21 atoms): 149 to 472 s each on 16 vCPUs (AMD EPYC).", "relaxation of the lowest candidates by B3LYP-D4 in C-PCM water, in PySCF, 3 runs (2 to 11 atoms): 12 to 117 s each on 4 vCPUs (AMD EPYC).", "vibrations by B3LYP-D4 in C-PCM water, in PySCF, 3 runs (2 to 11 atoms): 7 to 113 s each on 4 vCPUs (AMD EPYC).", "search by a learned potential (OrbMol-v2) plus a model of solvation, 2 runs (2 to 6 atoms): 11 to 18 s each on 4 vCPUs (AMD EPYC).", "def2-TZVPD single points in PySCF, in four functionals in SMD water, and in ωB97M-V also in C-PCM and a vacuum, 5 runs (2 to 21 atoms): 11 to 458 s each on 4 vCPUs (AMD EPYC, Intel Xeon)."]}